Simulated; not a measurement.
{"formula": "MgPt2Si", "space_group": "Cmcm", "property": "optical response and colour of a metal", "method": {"name": "r²SCAN", "program": "dft", "known_error": "In our tests on 21 metals, its reflectance near 633 nm missed the measured one by 4 percentage points in the median, but by 19 to 28 in copper, TiN and AuAl₂, and in an earlier test by 38 in VN."}, "notes": ["The spectrum is that of independent particles, without local fields or spin–orbit coupling. The free electrons' damping isn't calculated, but taken as 0.1 eV. The transitions between bands are smeared by 0.1 eV, and their lifetimes, which would smooth peaks and dips, are left out.", "A reflectance is a flat surface's at normal incidence, and the colour is that of its mirror reflection in daylight. They and ε are means over polarisations. The film is free-standing and has that mean ε, and the sunlight is AM1.5G. The sphere is far smaller than the wavelength, and a value for a range is a mean over photon energy.", "The lowest plasmon is taken as the first energy at which ε₁ rises through zero with an ε₂ under 2, or under 5 if that zero is sharp. The strongest peak of energy loss can lie far higher. Over 8 eV ε₁ often grazes zero, so the plasmon can be many eV wide, and another zero could have counted. Its energy hasn't been tested against measurement."], "structure": {"cell": {"a": 3.393, "b": 10.383, "c": 6.995}, "sites": [["Mg", "4c", 0, 0.0311, 0.25], ["Pt", "8f", 0, 0.3636, 0.0434], ["Si", "4c", 0, 0.7605, 0.25]], "relaxed_in": "r²SCAN", "starting_structure": "a calculated one from the Open Quantum Materials Database"}, "values": {"unscreened_plasma_energy_of_free_electrons_eV": 5.29, "least_unscreened_plasma_energy_over_polarisations_eV": 4.09, "polarisation_of_plasmon_and_onset": "along a", "lowest_plasmon_eV": 19.85, "interband_onset_eV": null, "reflectance_percent": {"450 nm": 48, "550 nm": 48, "633 nm": 51, "650 nm": 53}, "permittivity_at_633_nm": {"ε1": -1.9, "ε2": 15}, "interband_ε2": {"0.5 eV": 36, "0.75 eV": 31, "1 eV": 21, "1.25 eV": 21, "1.5 eV": 20, "2 eV": 14, "3 eV": 13, "5 eV": 7.6}, "plasmonic_quality_−ε1/ε2_at_633_nm": 0.13, "colour_CIELAB": {"L*": 75, "a*": 2, "b*": 1, "C*": 2}, "sunlight_absorbed_by_an_opaque_piece_percent": 42, "daylight_through_a_10_nm_film_percent": 32, "width_of_hyperbolic_range_eV": 0.0, "absorption_of_a_small_sphere_in_water_um2_per_um3": {"400 to 700 nm": 18, "700 to 1350 nm": 5.9}, "mean_interband_ε2_from_800_to_2500_nm": 25}, "ground_state": {"method": "r²SCAN", "program": "dft", "energy_above_hull_meV_per_atom": 13, "magnetic_order": "none"}, "notes_on_the_results": {"notes": ["The free electrons' plasma energy is 5.29 eV (6.2 along a, 4.1 along b and 5.4 along c). The plasmon is given for light polarised along a, where the crystal conducts best. That polarisation's ε₁ first rises through zero at 4.90 eV, but with an ε₂ of 5.5 that is too damped to count as a plasmon. The lowest zero that is sharp, or has little loss, is the plasmon at 19.85 eV.", "For light polarised along a, the ε₂ of the transitions between bands is already over 1 at 0.3 eV, the lowest energy that is looked at, so no onset is given. A clear window, in which it stays under 1 just above the plasmon, is looked for only where the plasmon lies under 5 eV.", "At 633 nm, by axis, ε is −4.7 + 13i along a, −0.80 + 20i along b and −0.19 + 10i along c. Depending on the polarisation, it reflects 55% along a, 54% along b and 43% along c, a contrast of 12 points.", "The absorption of a small sphere of it in water has no strong, clear peak between 0.5 and 5 eV, but rises to 59 μm² per μm³ by 5 eV. The sphere's plasmon needs ε₁ near −3.5 and a small ε₂.", "From 1.97 eV to 4.77 eV, ε₁ is negative for one polarisation and positive for another, and that is the widest of several such stretches. But to count as hyperbolic it has to be larger in size than ε₂ in both, and no such range is 0.05 eV wide. Within that stretch it comes nearest at 3.55 eV, where ε is −2.5 + 8.0i along a, 2.3 + 7.4i along b and −1.4 + 11i along c."]}, "run_times": {"this_property": ["r²SCAN single point with independent-particle optics (8 atoms, 540 k-points, 58 empty bands, k·p interpolation between the k-points): 27 min on 4 vCPUs (AMD EPYC)."]}}